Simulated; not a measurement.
{"formula": "AgTe2S", "space_group": "Cm", "property": "Bader charges", "method": {"name": "r²SCAN+rVV10, with Bader's analysis of the density", "program": "our DFT code", "known_error": "In our tests on over 100 crystals, our DFT code's and VASP's mean charges of an element differed by 0.01 e in the median, and by about 0.3 e at most, in perchlorates, where our DFT code's match a calculation with all the electrons."}, "notes": ["Sites are numbered by element in the order of the structure's list, and are given only where an element's atoms differ by 0.05 e or more.", "A Bader charge is not an oxidation state: in a salt it's usually smaller, and in an alloy it also counts how the atoms share the space.", "Our own script averages the atoms' charges, and gives any maximum of the density on a bond between two like atoms of a non-metal or metalloid to those atoms.", "Electrons between the atoms, as in an electride, count as an atom's unless the density has a maximum there.", "The values leave out spin–orbit coupling."], "structure": {"cell": {"a": 7.971, "b": 3.872, "c": 7.11, "beta": 109.28}, "sites": [["Ag", "2a", 0, 0, 0], ["Te", "2a", 0.2708, 0, 0.7707], ["Te", "2a", 0.5169, 0, 0.4714], ["S", "2a", 0.6566, 0, 0.2173]], "relaxed_in": "r²SCAN+rVV10", "starting_structure": "a calculated one from the Alexandria database"}, "values": {"mean_charges_e": {"Ag": 0.29, "Te": 0.17, "S": -0.64}, "charges_of_unlike_sites_e": {"Te1": -0.08, "Te2": 0.43}, "mean_basin_volumes_Å3": {"Ag": 19.9, "Te": 29.8, "S": 24.0}}, "ground_state": {"method": "r²SCAN+rVV10", "program": "our DFT code", "energy_above_hull_meV_per_atom": 85, "magnetic_order": "none"}, "run_times": {"this_property": ["Our DFT code, r²SCAN+rVV10 single point with Bader charges (4 atoms, 2,268 k-points): 20 s on 16 vCPUs (AMD EPYC)."]}}